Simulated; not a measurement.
{"formula": "TiFeH", "space_group": "Pmma", "property": "surface energy and work function", "of": {"face": "(0 0 1)", "terminations": ["2 H, with Ti at 1.13 Å beneath it as cut", "Ti, with Fe at 0.17 Å beneath it as cut"]}, "method": {"name": "r²SCAN on a slab", "program": "dft", "known_error": "In our r²SCAN tests on four faces of Fe and Ni, work functions were 0.25 to 1.0 eV too low, and Fe's mean surface energy matched measurement; other magnets' are untested."}, "notes": ["The slab was started in the crystal's magnetic order, and no other was tried at the face.", "The surface stress is rough: in our test on one face of a metal, it went from 0.8 to 1.9 N/m with the mesh and the thickness.", "The moments are sizes, for each element's outermost atoms, however deep those lie. Each is within a sphere whose radius is about 0.4 of its atom's shortest bond, so a change in that bond at the face changes the value by that alone.", "The cut breaks 30.4 Ti–Fe (2.85 Å), 30.4 Ti–H (2.17 Å), 15.2 Fe–H (1.70 Å) and 15.2 Ti–Ti (3.15 Å) bonds per nm², for the two new faces together.", "The slab's two sides differ, so its energy and stress are their means, and any pair of numbers is in the order of the terminations.", "The slab is bare and stoichiometric. A learned potential (PET-OMat) chose its cut and starting positions, from which r²SCAN relaxed it, with its middle held. A reconstruction may have been missed, and no other thickness was tried.", "The remaining notes are on the crystal's structure and ground state.", "r²SCAN can give a metal moments that are too large, or that the real one lacks, and can choose the wrong order."], "values": {"mean_surface_energy_J_per_m2": 1.61, "work_function_eV": [4.16, 4.43], "mean_tensile_surface_stress_averaged_over_directions_N_per_m": 3.1, "outer_atoms_move_out_from_slab_middle_A": [{"H": -0.26}, {"Ti": 0.01}], "moment_within_spheres_of_topmost_atoms_μB": [{"Ti": 0.27, "Fe": 0.17}, {"Ti": 1.02, "Fe": 2.6}], "their_moment_within_spheres_in_the_crystal_μB": [{"Ti": 0.5, "Fe": 1.61}, {"Ti": 0.5, "Fe": 1.61}]}, "structure": {"cell": {"a": 4.392, "b": 2.996, "c": 4.451}, "sites": [["Ti", "2e", 0.25, 0, 0.2534], ["Fe", "2f", 0.25, 0.5, 0.7084], ["H", "2b", 0, 0.5, 0]], "relaxed_in": "r²SCAN", "starting_structure": "a calculated one from the Materials Project", "slab": {"atoms": 18, "thickness_A": 13.4, "surface_cell": {"a": 3.0, "b": 4.39, "gamma": 90.0}}}, "ground_state": {"method": "r²SCAN", "program": "dft", "energy_above_hull_meV_per_atom": 124, "magnetic_order": "ferromagnetic"}, "notes_on_the_results": {"notes": ["Another cut of this face gives 1.59 J/m²."]}, "run_times": {"this_property": ["The learned potential PET-OMat, first guess at the structure, which DFT may not use (6 atoms): 12 s on 4 vCPUs (AMD EPYC).", "The learned potential PET-OMat, screening and relaxations of candidate slabs, 3 runs (at most 96 atoms): from 32 s (1 face) to 5.2 min (12 faces) on 16 vCPUs, summing to 6.5 min.", "r²SCAN relaxation in a fixed cell, 7 runs (spin-polarised, cell with vacuum): from 37 s (18 atoms, 117 k-points, 6 steps) to 1.8 min (48 atoms, 39 k-points, 6 steps) on 16 vCPUs (AMD EPYC), summing to 9.3 min.", "r²SCAN single point, 12 runs (spin-polarised): from 16 s (6 atoms, 3,705 k-points) to 2.3 min (48 atoms, 95 k-points, cell with vacuum) on 16 vCPUs (AMD EPYC), summing to 12 min.", "Together these used 7.4 vCPU-hours.", "These runs were for 7 cuts of its faces together."]}}